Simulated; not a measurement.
{"formula": "Mg2FeRh4Sn", "space_group": "P4/mmm", "property": "optical response and colour of a metal", "method": {"name": "r²SCAN", "program": "dft", "known_error": "In our tests on 21 metals, its reflectance near 633 nm missed the measured one by 4 percentage points in the median, but by 19 to 28 in copper, TiN and AuAl₂, and in an earlier test by 38 in VN."}, "notes": ["The spectrum is that of independent particles, without local fields or spin–orbit coupling. The free electrons' damping isn't calculated, but taken as 0.1 eV. The transitions between bands are smeared by 0.1 eV, and their lifetimes, which would smooth peaks and dips, are left out.", "A reflectance is a flat surface's at normal incidence, and the colour is that of its mirror reflection in daylight. They and ε are means over polarisations. The film is free-standing and has that mean ε, and the sunlight is AM1.5G. The sphere is far smaller than the wavelength, and a value for a range is a mean over photon energy.", "These are the figures of the magnetic order that is given, and can change much with that order. The plasma energy and colour can be far off if the moments are false.", "The lowest plasmon is taken as the first energy at which ε₁ rises through zero with an ε₂ under 2, or under 5 if that zero is sharp. The strongest peak of energy loss can lie far higher. Over 8 eV ε₁ often grazes zero, so the plasmon can be many eV wide, and another zero could have counted. Its energy hasn't been tested against measurement.", "The remaining notes are on the crystal's structure and ground state.", "r²SCAN puts the magnetic metals Cr, Fe and Co too low in energy beside many of their compounds, so one that has been made can seem unstable, most of all where that element is among its competing phases.", "r²SCAN can give a metal moments that are too large, or that the real one lacks, and can choose the wrong order."], "values": {"unscreened_plasma_energy_of_free_electrons_eV": 4.09, "least_unscreened_plasma_energy_over_polarisations_eV": 4.0, "polarisation_of_plasmon_and_onset": "none, as they are those of the mean ε", "lowest_plasmon_eV": 16.77, "interband_onset_eV": null, "reflectance_percent": {"450 nm": 56, "550 nm": 54, "633 nm": 53, "650 nm": 53}, "permittivity_at_633_nm": {"ε1": 3.7, "ε2": 23}, "interband_ε2": {"0.5 eV": 27, "0.75 eV": 27, "1 eV": 30, "1.25 eV": 27, "1.5 eV": 23, "2 eV": 23, "3 eV": 14, "5 eV": 6.1}, "colour_CIELAB": {"L*": 79, "a*": -1, "b*": -2, "C*": 2}, "sunlight_absorbed_by_an_opaque_piece_percent": 44, "daylight_through_a_10_nm_film_percent": 20, "width_of_hyperbolic_range_eV": 0.0, "absorption_of_a_small_sphere_in_water_um2_per_um3": {"400 to 700 nm": 13, "700 to 1350 nm": 5.1}, "mean_interband_ε2_from_800_to_2500_nm": 27}, "structure": {"cell": {"a": 4.359, "c": 6.186}, "sites": [["Mg", "1a", 0, 0, 0], ["Mg", "1d", 0.5, 0.5, 0.5], ["Fe", "1b", 0, 0, 0.5], ["Rh", "4i", 0, 0.5, 0.2581], ["Sn", "1c", 0.5, 0.5, 0]], "relaxed_in": "r²SCAN", "starting_structure": "a calculated one from the Open Quantum Materials Database"}, "ground_state": {"method": "r²SCAN", "program": "dft", "energy_above_hull_meV_per_atom": 24, "magnetic_order": "ferromagnetic"}, "notes_on_the_results": {"notes": ["The free electrons' plasma energy is 4.09 eV (4.1 across c and 4.0 along c). The mean ε₁ first rises through zero at 0.79 eV, but with an ε₂ of 30 that is too damped to count as a plasmon. The lowest zero that is sharp, or has little loss, is the plasmon at 16.77 eV.", "The mean ε₂ of the transitions between bands is already over 1 at 0.3 eV, the lowest energy that is looked at, so no onset is given. A clear window, in which it stays under 1 just above the plasmon, is looked for only where the plasmon lies under 5 eV.", "At 633 nm, depending on the polarisation, it reflects 55% across c and 51% along c, a contrast of 4 points.", "The absorption of a small sphere of it in water has no strong, clear peak between 0.5 and 5 eV, but rises to 69 μm² per μm³ by 5 eV. The sphere's plasmon needs ε₁ near −3.5 and a small ε₂.", "From 5.02 eV to 5.39 eV, ε₁ is negative for one polarisation and positive for another, and that is the widest of several such stretches. But to count as hyperbolic it has to be larger in size than ε₂ in both, and no such range is 0.05 eV wide. Within that stretch it comes nearest at 5.36 eV, where ε is −0.45 + 6.3i across c and 0.50 + 6.9i along c."]}, "run_times": {"this_property": ["r²SCAN single point with independent-particle optics (8 atoms, 720 k-points, 180-point k-mesh for the optics, 125 bands, k·p interpolation between the k-points, spin-polarised): 1.7 min on 4 vCPUs (AMD EPYC)."]}}